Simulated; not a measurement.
{"formula": "AlVO4", "space_group": "P-1", "property": "lattice thermal conductivity", "of": {"temperature_K": 300}, "method": {"name": "the phonons' Boltzmann equation with three-phonon, four-phonon and isotope scattering, and wave-like tunnelling between branches, on forces from r²SCAN", "program": "The DFT code, phono3py 4.13 and FourPhonon 1.3, with our own scripts for the force constants", "known_error": "In our test of r²SCAN near 300 K on 44 crystals that are bonded in three dimensions, it lay typically 13% above single crystals' measured values and 50% above polycrystals', and one in ten was off by a factor of 2."}, "notes": ["The crystal is taken as perfectly ordered, and any mixing of its elements on one kind of site, as in a solid solution, would usually lower the conductivity, and greatly if their masses differ widely.", "The conductivity is a mean over directions, for the perfect lattice as it is at 0 K, whether or not that survives to this temperature.", "The force constants were fitted to the forces in 142 randomly displaced supercells, with Born charges found by perturbation theory with r²SCAN.", "The strongest bonds set the cubic forces' share, which says little of a loosely held atom.", "The carriers' medians are weighted by the heat that each mode carries, and that of the free path needn't be the product of the other two. These medians follow whichever modes still carry the heat, so more scattering can raise them.", "Branches are counted from the lowest at each wavevector.", "The phonons' mesh has 125 wavevectors, and a listed mode's share of the heat is that of all its equivalent wavevectors together. The modes nearest Γ also stand for the longer waves that the mesh misses, so their shares, and those of the lowest frequencies, depend on the mesh.", "Tunnelling between branches is in the conductivity, and is left out of the shares of the heat and of the medians.", "The grains' walls are taken to scatter every phonon. The values by axis within one grain have the bulk crystal's tunnelling.", "An element's sites are numbered in the order in which the structure lists them.", "Wavevectors q are in the reciprocal axes of the conventional cell.", "The remaining notes are on the crystal's structure and ground state.", "In our tests on thirteen oxides of pentavalent V, the gap in r²SCAN was from 13% narrower than the measured one to 30% wider, and more often wider."], "values": {"conductivity_W_per_m_K": 8.1, "conductivity_by_axis_W_per_m_K": {"a": 8.6, "b": 8.2, "c": 7.2}, "principal_conductivities_W_per_m_K": [6.8, 8.2, 9.2], "isotopically_pure_conductivity_W_per_m_K": 8.1, "conductivity_in_100_nm_grains_W_per_m_K": 4.8, "conductivity_by_axis_within_one_100_nm_grain_W_per_m_K": {"a": 5.5, "b": 4.8, "c": 4.1}, "frequency_below_which_heat_is_carried_in_100_nm_grains_cm-1": {"50%": 89, "90%": 275}, "percent_of_heat_by_the_lowest_three_branches_in_100_nm_grains": 65, "lattice_thermal_diffusivity_mm2_per_s": 3.4, "isochoric_heat_capacity_MJ_per_m3_K": 2.39, "heat_carriers": {"median_free_path_nm": 70, "median_speed_km_per_s": 3.9, "median_lifetime_ps": 16, "percent_of_heat_capacity_that_carries_half_the_heat": 0.52}, "frequency_below_which_heat_is_carried_cm-1": {"50%": 69, "90%": 197}, "percent_of_heat_by_frequency_cm-1": {"0 to 50": 31, "50 to 100": 46, "100 to 150": 8, "150 to 200": 4, "200 to 250": 3, "250 to 300": 2, "over 300": 5}, "percent_of_heat_by_branch": {"1": 34, "2": 28, "3": 17, "4": 2, "5": 2, "6": 1, "7 to 108": 17}, "modes_that_carry_the_most_heat": [{"branch": 1, "at": "q = (0, 1/5, 0)", "equivalent_wavevectors": 2, "frequency_cm-1": 37, "speed_km_per_s": 4.3, "lifetime_ps": 67, "percent_of_heat": 4.6}, {"branch": 1, "at": "q = (0, 0, 1/5)", "equivalent_wavevectors": 2, "frequency_cm-1": 30, "speed_km_per_s": 3.9, "lifetime_ps": 85, "percent_of_heat": 3.9}, {"branch": 3, "at": "q = (0, 0, 1/5)", "equivalent_wavevectors": 2, "frequency_cm-1": 56, "speed_km_per_s": 6.9, "lifetime_ps": 26, "percent_of_heat": 3.8}, {"branch": 2, "at": "q = (1/5, 0, 0)", "equivalent_wavevectors": 2, "frequency_cm-1": 48, "speed_km_per_s": 4.4, "lifetime_ps": 46, "percent_of_heat": 3.8}, {"branch": 2, "at": "q = (0, 1/5, −1/5)", "equivalent_wavevectors": 2, "frequency_cm-1": 47, "speed_km_per_s": 4.2, "lifetime_ps": 55, "percent_of_heat": 3.3}, {"branch": 3, "at": "q = (0, 1/5, 0)", "equivalent_wavevectors": 2, "frequency_cm-1": 69, "speed_km_per_s": 7.2, "lifetime_ps": 17, "percent_of_heat": 3.2}, {"branch": 1, "at": "q = (1/5, 0, −1/5)", "equivalent_wavevectors": 2, "frequency_cm-1": 44, "speed_km_per_s": 4.0, "lifetime_ps": 38, "percent_of_heat": 2.7}, {"branch": 1, "at": "q = (0, 1/5, −1/5)", "equivalent_wavevectors": 2, "frequency_cm-1": 42, "speed_km_per_s": 3.8, "lifetime_ps": 49, "percent_of_heat": 2.4}], "heat_capacity_weighted_anharmonic_linewidth_percent_of_frequency": 1.3, "cubic_forces_at_classical_thermal_displacements_percent_of_harmonic": 13, "four_phonon_percent_of_heat_carrying_phonons_scattering": 7, "tunnelling_percent_of_conductivity": 8}, "structure": {"cell": {"a": 6.523, "b": 7.744, "c": 9.12, "alpha": 96.21, "beta": 107.21, "gamma": 101.43}, "sites": [["Al", "2i", 0.0372, 0.1926, 0.4924], ["Al", "2i", 0.2509, 0.8003, 0.0918], ["Al", "2i", 0.4609, 0.383, 0.7101], ["V", "2i", 0.0029, 0.4963, 0.7552], ["V", "2i", 0.196, 0.1002, 0.8438], ["V", "2i", 0.4831, 0.1997, 0.3751], ["O", "2i", 0.0426, 0.2007, 0.9255], ["O", "2i", 0.0492, 0.0233, 0.6427], ["O", "2i", 0.0492, 0.349, 0.3522], ["O", "2i", 0.1553, 0.3684, 0.6741], ["O", "2i", 0.1594, 0.5976, 0.9319], ["O", "2i", 0.2486, 0.6353, 0.2365], ["O", "2i", 0.2529, 0.7972, 0.5326], ["O", "2i", 0.2577, 0.935, 0.9342], ["O", "2i", 0.3546, 0.2267, 0.5239], ["O", "2i", 0.3582, 0.0093, 0.246], ["O", "2i", 0.4562, 0.2427, 0.8612], ["O", "2i", 0.4778, 0.3818, 0.2852]], "relaxed_in": "r²SCAN", "starting_structure": "a calculated one from the Materials Project"}, "ground_state": {"method": "r²SCAN", "program": "dft", "energy_above_hull_meV_per_atom": 0, "magnetic_order": "none"}, "notes_on_the_results": {"notes": ["The direction of the lowest principal value lies 29° from c.", "The conductivity would be 8% higher without four-phonon scattering, and unchanged in the relaxation-time approximation.", "Our own correction for the longest sound waves, which phono3py's mesh samples poorly, gives 20% of the conductivity.", "Tunnelling isn't calculated again for the mean values without four-phonon scattering, with one isotope of each element and in grains, but is held at 0.65 W/(m K).", "By the fitted force constants, the lowest optical mode at Γ is 100 cm⁻¹, with 60% of its kinetic energy on O (15% on O10), 26% on V (18% on V3) and 14% on Al; and the lowest mode of the waves that double the cell, at q = (0, 0, 1/2), is 62 cm⁻¹, moving the atoms mostly along a, with 47% of its kinetic energy on O, 33% on V (18% on V3 and 11% on V1) and 20% on Al.", "A separate calculation of its harmonic spectrum, by frozen waves, found no imaginary mode at its own wavevectors."]}, "run_times": {"this_property": ["Drawing of randomly displaced supercells: 9 s on 4 vCPUs (Intel Xeon).", "r²SCAN single point, 146 runs: from 13 s (108 atoms, 4 k-points) to 60 s (180 atoms, 4 k-points) on 16 vCPUs (AMD EPYC), summing to 61 min.", "r²SCAN DFPT permittivity and Born charges with their ground state (36 atoms, 24 k-points, further k-points of its own for the field's response): 23 s on 16 vCPUs (AMD EPYC).", "phono3py and FourPhonon, phonon Boltzmann transport with three-phonon scattering and randomly sampled four-phonon processes, after a fit of force constants to given forces (36 atoms, 125 three-phonon q-points): 35 min on 32 vCPUs (AMD EPYC).", "Together these used 35 vCPU-hours."]}}